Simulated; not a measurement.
{"formula": "Ni(SeO3)2", "space_group": "P2_1/c", "property": "band gap", "method": {"name": "HSE06, without phonons or spin–orbit coupling, but for the values that name the coupling", "program": "dft", "known_error": "In our tests on eight compounds of Cr, Fe, Co or Ni without moments, HSE06's gap was always wider than the measured one, by 0.5 to 2.3 eV, about as much as it lay above plain r²SCAN's."}, "notes": ["If this gap lies between the filled and the empty d levels of Ni, HSE06 may overstate it, since in pyrite it sets such levels over 1 eV farther apart than GW does (Zhang and Jiang, 2021, Front. Chem. 9, 747972).", "HSE06's band edges were sought on its k-mesh, at points where the ground state's bands lie at or near their edges, and where its own levels pointed to a narrower gap. So a place that symmetry doesn't fix is usually taken from those bands, and is only rough.", "Coordinates of k are in the reciprocal axes of the conventional cell."], "structure": {"cell": {"a": 4.991, "b": 6.59, "c": 8.64, "beta": 124.47}, "sites": [["Ni", "2a", 0, 0, 0], ["Se", "4e", 0.3153, 0.1722, 0.8003], ["O", "4e", 0.1952, 0.0774, 0.2492], ["O", "4e", 0.2761, 0.7251, 0.5799], ["O", "4e", 0.3035, 0.1618, 0.9977]], "relaxed_in": "r²SCAN+U (U = 2.4 eV on Ni)", "starting_structure": "a guess, made by putting other elements into another crystal's structure, and relaxing or resizing it with learned potentials"}, "values": {"band_gap_eV": 2.33, "gap_type": "indirect", "valence_top_at": "zone-boundary point k = (0, 0.5, 0)", "conduction_bottom_at": "zone-boundary point k = (0.5, 0.5, −0.5)", "least_direct_gap_eV": 2.54, "least_direct_gap_at": "near k = (0, 0.17, 0)", "band_gap_with_spin_orbit_eV": 2.33}, "ground_state": {"method": "r²SCAN+U", "program": "dft", "energy_above_hull_meV_per_atom": 117, "band_gap_eV": 1.35, "magnetic_order": "none"}, "notes_on_the_results": {"notes": ["Spin–orbit coupling doesn't change the gap in r²SCAN on this structure, and so is taken not to change HSE06's."]}, "run_times": {"this_property": ["HSE06 single point with band energies (18 atoms, 64 k-points, bands at 3 k-points): 41 s on 16 vCPUs (AMD EPYC).", "r²SCAN single point (18 atoms, 48 k-points): 9 s on 4 vCPUs (AMD EPYC).", "r²SCAN single point (18 atoms, 160 k-points): 10 s on 16 vCPUs (AMD EPYC).", "r²SCAN single point with band energies (18 atoms, 48 k-points, bands at 113 k-points): 11 s on 16 vCPUs (AMD EPYC).", "r²SCAN single point with band energies, 2 runs (18 atoms, 48 k-points): 17 s (bands at 10 k-points) and 20 s (bands at 35 k-points) on 4 vCPUs (AMD EPYC).", "r²SCAN+SOC single point with band energies (18 atoms, 48 k-points, with a search for the band edges over many further k-points): 21 s on 16 vCPUs (AMD EPYC).", "Together these used 25 vCPU-minutes.", "Of these, the runs added for a hybrid functional (methods run: HSE06) used 11 vCPU-minutes.", "Of these, the runs added for a study of the band edges with spin–orbit coupling (methods run: r²SCAN, r²SCAN+SOC) used 14 vCPU-minutes.", "A calculation may also rest on runs that weren't added for it."]}}